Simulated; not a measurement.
{"material": "amorphous SiO₂/largely crystalline HfO₂ with an oxide layer of 75% Ho and 25% Ba", "family": "dipole layers between amorphous silica and largely crystalline hafnia", "design": {"dopant": "Ba", "codopant": "Ho", "share": 75}, "added_cations_1e14_per_cm2": {"Ba": 1.81, "Ho": 5.44}, "method": "Learned potentials made this structure. NEP89 quenched the two films, and PET-MAD relaxed them, and then, with every mass set to 25 u, melted the middle of the stack at 5000 K, held it at 3200 K for 4.5 ps, cooled it to 1400 K in 9 ps and then to 100 K, and relaxed it. r²SCAN in our DFT code at 500 eV (PAW, Γ point, dipole correction) then relaxed it for up to 12 steps, towards 0.12 eV/Å. Atoms tagged 0 stayed where the potentials put them, and those tagged 2 moved as one body. The undoped stacks' and crystalline oxides' values were calculated beforehand in our DFT code, with the same PAW files. A threshold shift is the vacuum step of a blank, which is the same stack with a layer of HfO₂, less this stack's. The learned potential is poor for open 4f shells, so it melted Y in place of Ho, and only the DFT relaxation tells the two apart. There Ho is trivalent, with its 4f electrons held in the core, so their levels are left out of the gap.", "check_against_measurements": "This method missed its check: for six elements, differences between mean shifts were 0.32 V off, where 0.25 was allowed and predicting no change gives 0.44. That supports a large change's direction, and not its size. The other quantities are unchecked. No measured shift was compared for Ba. No measured shift was compared for Ho.", "limits": "There is no silicon channel, gate metal or fixed charge, and the layer was put at the interface by hand. The potentials have no explicit long-range electrostatics. PET-MAD's energies favour large dipoles more than r²SCAN's do, so it probably exaggerates differences between layers. The slab's free faces can set its gap. The melt's height is fixed by an assumed volume for each oxide, which the added thickness mostly repeats.", "note": "This is one small glass. Its step scatters from glass to glass by 0.6 to 1.2 V, depending on the layer, so only the mean of many is a prediction. A state's shares are as our DFT code divides it among the atoms, and another division would give other shares.", "caution": "Some of these results are doubtful; see the notes after them.", "zero_of_the_shifts": "The blank only adds HfO₂ to HfO₂, which should shift nothing, yet its vacuum step lies 0.26 ± 0.05 V from that of the stack with no layer, for an unknown cause. So the zero of these shifts is unsure by about that much, and those from the blank were mostly more negative than the measured ones.", "threshold_shift_of_all_cells_V": {"mean": -0.553, "standard_error": 0.078, "cells": 128, "mean_from_the_stack_with_no_layer": -0.289}, "r2SCAN": {"vacuum_step_hafnia_less_silica_eV": -1.325, "slab_gap_eV": 4.002, "highest_filled_state_shares": {"O": 0.95, "Si": 0.01, "Hf": 0.01, "Ho": 0.02, "Ba": 0.01}, "lowest_empty_state_shares": {"O": 0.4, "Si": 0.0, "Hf": 0.6, "Ho": 0.0, "Ba": 0.0}, "threshold_shift_V": 0.036, "largest_force_left_eV_per_angstrom": 0.128, "dopants": {"Ba": {"effective_coordination_number": 5.34, "oxygen_bond_angstrom": 2.727, "share_of_its_oxygens_on_Si": 0.4, "share_of_its_oxygens_on_Hf": 0.5}, "Ho": {"effective_coordination_number": 5.28, "oxygen_bond_angstrom": 2.245, "share_of_its_oxygens_on_Si": 0.28, "share_of_its_oxygens_on_Hf": 0.72}}, "Si_O_Si_bridges": 45, "oxygens_on_one_Si": 6, "O_O_bonds": 0}, "structure_from_the_learned_potentials": {"cell_angstrom": [10.5, 10.5, 29.0], "elements": "O O O Si O Si Si Si Si O O O Si O O Si O O Si O Si O O Si O Si O Si O Si O O O O O Si O O Si O Si O O O O O O Si O O O O O O O Si O Si Si Si Si O Si O O O O O Si O O O O Hf O Hf Hf O O O O O O O O O Hf Hf O O O Hf O Hf O O O O Hf O Hf O O O Hf O Hf Hf O O O O Hf Hf Hf O Hf Hf O Hf O O O Hf Hf Hf O O O Hf O Hf O O O O O O O O Hf O O O Ho Ba O O O O Ho Ho O O Ho O O Ho O Ba O Ho O", "tags": "1010011110010111110000110000100011111101010100100001000111101011010101002212212212222111212111222221221121112122122111121111221212211121211112221111111111111111111", "positions_angstrom": [[3.083, 5.418, 9.961], [8.64, 5.703, 7.542], [2.363, 9.824, 9.097], [5.654, 4.928, 6.732], [6.681, 10.021, 8.842], [6.045, 1.004, 9.141], [0.728, 3.846, 11.95], [4.33, 5.044, 10.932], [1.736, 4.888, 9.25], [6.353, 4.644, 8.179], [8.553, 8.902, 7.424], [0.408, 2.245, 12.18], [1.719, 0.686, 8.523], [7.421, 2.96, 12.963], [10.273, 6.708, 11.101], [9.228, 10.087, 11.51], [4.608, 0.93, 9.905], [0.377, 10.279, 11.77], [2.967, 1.622, 5.954], [2.766, 3.223, 5.643], [8.082, 9.222, 8.921], [2.188, 3.916, 8.012], [7.442, 7.782, 9.488], [1.285, 1.15, 11.398], [8.873, 7.211, 5.395], [7.969, 4.474, 8.389], [9.904, 9.843, 5.383], [2.728, 4.519, 6.597], [9.782, 4.511, 12.282], [0.227, 0.651, 5.924], [0.451, 7.987, 6.765], [4.494, 1.259, 5.461], [7.88, 6.279, 12.086], [9.154, 9.89, 9.906], [8.483, 4.762, 9.927], [3.09, 8.383, 9.342], [1.188, 1.461, 9.821], [6.133, 8.173, 11.623], [8.563, 2.838, 6.001], [2.648, 7.995, 10.846], [8.208, 5.837, 5.971], [6.972, 1.877, 10.211], [2.876, 1.287, 7.548], [3.694, 3.925, 15.874], [8.455, 3.114, 7.615], [5.592, 3.574, 5.867], [1.895, 4.148, 12.972], [9.53, 8.482, 6.211], [0.432, 0.506, 7.54], [6.58, 5.996, 5.924], [1.726, 0.815, 5.262], [4.232, 5.538, 12.448], [4.114, 5.325, 6.858], [0.811, 6.047, 8.551], [7.326, 1.817, 5.586], [7.494, 7.78, 12.525], [5.493, 1.387, 12.306], [4.299, 1.789, 11.248], [5.938, 7.512, 10.088], [1.43, 6.865, 7.299], [7.073, 1.86, 11.901], [1.761, 5.754, 6.148], [9.116, 5.608, 11.225], [0.939, 4.067, 10.365], [8.563, 4.352, 5.316], [5.564, 5.948, 10.302], [5.712, 1.647, 7.7], [4.736, 8.298, 9.356], [5.797, 2.002, 6.129], [8.831, 8.727, 12.299], [2.737, 7.598, 7.929], [9.898, 2.016, 5.62], [8.014, 3.014, 21.925], [9.488, 10.013, 23.309], [1.062, 6.541, 17.9], [9.49, 3.014, 23.309], [1.65, 8.263, 22.206], [6.642, 6.873, 17.87], [0.284, 4.762, 23.677], [2.764, 6.513, 21.922], [8.699, 8.065, 16.513], [5.485, 6.515, 21.728], [8.343, 1.265, 23.738], [3.091, 4.764, 23.736], [8.012, 6.517, 21.925], [3.168, 9.492, 13.595], [5.286, 2.885, 19.497], [2.596, 7.949, 18.259], [0.283, 8.264, 23.68], [0.872, 0.728, 15.784], [5.484, 10.014, 21.728], [5.377, 10.058, 19.665], [9.455, 8.091, 19.591], [0.084, 6.358, 19.683], [0.237, 3.013, 21.721], [5.532, 1.263, 23.685], [2.766, 3.014, 21.921], [8.343, 8.266, 23.738], [4.238, 3.012, 23.312], [3.744, 6.138, 18.354], [6.901, 1.265, 22.213], [3.09, 1.264, 23.735], [0.386, 8.752, 14.633], [3.622, 0.542, 16.232], [6.902, 4.764, 22.211], [8.238, 0.684, 12.099], [5.431, 6.578, 19.456], [0.257, 9.903, 19.567], [0.234, 10.012, 21.722], [6.091, 4.749, 19.966], [0.235, 6.514, 21.723], [8.344, 4.766, 23.737], [7.94, 8.435, 18.345], [6.899, 8.265, 22.215], [1.653, 4.762, 22.206], [1.16, 1.252, 19.968], [2.577, 4.665, 17.406], [2.313, 9.826, 15.309], [9.419, 4.864, 19.404], [4.234, 10.013, 23.312], [1.457, 8.21, 20.085], [6.287, 2.641, 17.797], [1.46, 4.843, 20.127], [3.108, 5.163, 14.295], [1.652, 1.264, 22.205], [9.488, 6.514, 23.309], [2.28, 6.884, 13.686], [5.532, 4.763, 23.682], [4.12, 1.005, 19.381], [4.235, 6.512, 23.312], [5.487, 3.013, 21.727], [7.746, 1.306, 18.064], [9.121, 2.121, 19.111], [6.631, 9.998, 18.049], [3.09, 8.264, 23.734], [4.238, 8.433, 19.332], [0.283, 1.264, 23.677], [6.656, 1.246, 20.074], [9.271, 10.167, 18.137], [6.691, 8.237, 20.097], [0.128, 3.233, 19.576], [2.762, 10.014, 21.922], [8.012, 10.015, 21.925], [5.531, 8.264, 23.687], [6.999, 6.551, 15.662], [5.44, 2.04, 15.283], [8.156, 1.303, 16.079], [1.54, 5.172, 15.659], [6.884, 7.979, 13.987], [2.846, 1.292, 11.816], [1.081, 7.994, 12.333], [2.473, 1.404, 17.883], [4.825, 6.288, 14.866], [8.878, 5.586, 15.322], [9.575, 10.117, 15.854], [4.408, 3.389, 10.935], [1.612, 9.802, 18.119], [0.155, 6.824, 15.75], [1.128, 3.26, 17.815], [9.52, 3.231, 14.693], [3.633, 3.354, 18.554], [4.409, 7.75, 13.282], [2.679, 8.148, 16.321]]}, "structure_after_r2SCAN": {"cell_angstrom": [10.5, 10.5, 29.0], "elements": "O O O Si O Si Si Si Si O O O Si O O Si O O Si O Si O O Si O Si O Si O Si O O O O O Si O O Si O Si O O O O O O Si O O O O O O O Si O Si Si Si Si O Si O O O O O Si O O O O Hf O Hf Hf O O O O O O O O O Hf Hf O O O Hf O Hf O O O O Hf O Hf O O O Hf O Hf Hf O O O O Hf Hf Hf O Hf Hf O Hf O O O Hf Hf Hf O O O Hf O Hf O O O O O O O O Hf O O O Ho Ba O O O O Ho Ho O O Ho O O Ho O Ba O Ho O", "tags": "1010011110010111110000110000100011111101010100100001000111101011010101002212212212222111212111222221221121112122122111121111221212211121211112221111111111111111111", "positions_angstrom": [[3.042, 5.408, 9.946], [8.64, 5.703, 7.542], [2.326, 9.81, 9.102], [5.654, 4.928, 6.732], [6.681, 10.021, 8.842], [6.013, 0.977, 9.116], [0.696, 3.839, 11.905], [4.31, 5.012, 10.87], [1.702, 4.873, 9.239], [6.353, 4.644, 8.179], [8.553, 8.902, 7.424], [0.331, 2.247, 12.135], [1.719, 0.686, 8.523], [7.326, 3.149, 12.711], [10.109, 6.716, 10.923], [9.16, 10.194, 11.435], [4.571, 0.875, 9.872], [0.298, 10.313, 11.718], [2.967, 1.622, 5.954], [2.766, 3.223, 5.643], [8.082, 9.222, 8.921], [2.188, 3.916, 8.012], [7.423, 7.806, 9.531], [1.254, 1.155, 11.395], [8.873, 7.211, 5.395], [7.969, 4.474, 8.389], [9.904, 9.843, 5.383], [2.728, 4.519, 6.597], [9.813, 4.588, 12.314], [0.227, 0.651, 5.924], [0.451, 7.987, 6.765], [4.494, 1.259, 5.461], [7.824, 6.289, 12.099], [9.133, 10.009, 9.831], [8.421, 4.701, 9.945], [3.07, 8.378, 9.342], [1.211, 1.478, 9.817], [6.016, 8.127, 11.658], [8.563, 2.838, 6.001], [2.625, 7.982, 10.851], [8.208, 5.837, 5.971], [6.931, 1.881, 10.141], [2.876, 1.287, 7.548], [3.443, 3.942, 15.698], [8.455, 3.114, 7.615], [5.592, 3.574, 5.867], [2.007, 4.01, 12.762], [9.53, 8.482, 6.211], [0.432, 0.506, 7.54], [6.58, 5.996, 5.924], [1.726, 0.815, 5.262], [4.196, 5.499, 12.379], [4.114, 5.325, 6.858], [0.811, 6.047, 8.551], [7.326, 1.817, 5.586], [7.438, 7.805, 12.48], [5.456, 1.383, 12.242], [4.257, 1.779, 11.179], [5.906, 7.508, 10.09], [1.43, 6.865, 7.299], [7.008, 1.93, 11.803], [1.761, 5.754, 6.148], [9.035, 5.582, 11.216], [0.843, 4.062, 10.312], [8.563, 4.352, 5.316], [5.53, 5.942, 10.248], [5.712, 1.647, 7.7], [4.716, 8.314, 9.362], [5.797, 2.002, 6.129], [8.706, 8.791, 12.092], [2.737, 7.598, 7.929], [9.898, 2.016, 5.62], [7.327, 2.718, 21.572], [8.801, 9.717, 22.956], [0.477, 6.219, 17.583], [8.803, 2.717, 22.956], [0.964, 7.967, 21.853], [6.053, 6.572, 17.543], [-0.403, 4.465, 23.324], [2.077, 6.217, 21.569], [8.244, 7.644, 16.354], [4.798, 6.219, 21.375], [7.656, 0.969, 23.385], [2.404, 4.467, 23.383], [7.325, 6.22, 21.573], [2.465, 9.385, 13.395], [4.726, 2.597, 19.159], [1.96, 7.682, 17.933], [-0.404, 7.968, 23.327], [-0.096, 0.339, 15.176], [4.796, 9.718, 21.376], [4.767, 9.765, 19.321], [8.814, 7.815, 19.329], [-0.563, 6.071, 19.33], [-0.45, 2.717, 21.368], [4.845, 0.967, 23.332], [2.079, 2.718, 21.568], [7.656, 7.97, 23.385], [3.55, 2.716, 22.959], [3.11, 5.878, 18.082], [6.214, 0.969, 21.86], [2.403, 0.968, 23.382], [-0.187, 8.303, 14.313], [2.776, 0.449, 15.961], [6.215, 4.468, 21.859], [8.195, 0.779, 12.096], [4.82, 6.292, 19.098], [-0.415, 9.616, 19.186], [-0.452, 9.716, 21.37], [5.486, 4.467, 19.626], [-0.452, 6.218, 21.37], [7.657, 4.47, 23.384], [7.327, 8.141, 18.062], [6.212, 7.969, 21.862], [0.966, 4.466, 21.853], [0.492, 0.964, 19.643], [2.035, 4.405, 17.112], [1.522, 9.632, 15.098], [8.771, 4.586, 19.022], [3.548, 9.717, 22.96], [0.808, 7.942, 19.718], [5.661, 2.313, 17.438], [0.795, 4.553, 19.776], [2.932, 5.189, 14.136], [0.965, 0.968, 21.853], [8.801, 6.218, 22.956], [2.011, 6.754, 13.336], [4.845, 4.467, 23.329], [3.521, 0.739, 19.138], [3.548, 6.216, 22.959], [4.8, 2.717, 21.375], [7.12, 0.954, 17.626], [8.518, 1.845, 18.596], [5.975, 9.666, 17.678], [2.403, 7.967, 23.381], [3.62, 8.175, 18.949], [-0.404, 0.968, 23.324], [6.066, 0.936, 19.715], [8.595, 9.841, 17.772], [6.043, 7.953, 19.76], [-0.539, 2.958, 19.206], [2.076, 9.718, 21.569], [7.325, 9.718, 21.572], [4.844, 7.967, 23.334], [6.63, 6.332, 15.384], [4.737, 1.77, 15.025], [7.412, 0.884, 15.658], [1.178, 4.966, 15.316], [7.104, 8.09, 14.015], [2.826, 1.288, 11.81], [0.775, 7.993, 12.205], [1.888, 1.163, 17.785], [4.51, 6.531, 14.617], [8.404, 5.205, 15.157], [8.683, 9.59, 15.279], [4.401, 3.361, 10.823], [0.945, 9.564, 17.742], [-0.382, 6.448, 15.478], [0.554, 2.966, 17.472], [9.183, 2.828, 14.564], [3.051, 3.067, 18.26], [3.901, 7.794, 12.933], [2.022, 7.905, 16.018]]}, "notes_on_the_results": {"known_limit": "Where our DFT code holds a lanthanide's 4f shell in the core, it uses pslibrary's PAW files with an added f projector. That projector was set by agreement with VASP, so a repeat in VASP isn't wholly independent. "}, "run_times": ["melt and quench of 2 cells with the learned potential PET-MAD, 64 runs (163 atoms): 2,783 to 5,676 s each on 4 vCPUs (AMD EPYC, Intel Xeon).", "r²SCAN relaxation in our DFT code, 128 runs (163 atoms): 131 to 1,271 s each on 16 vCPUs (AMD EPYC, Intel Xeon).", "HSE06 single point in our DFT code, 4 runs (163 atoms): 660 to 1,453 s each on 16 vCPUs (Intel Xeon)."]}